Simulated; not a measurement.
{"property": "capture of carriers at a defect's level", "host": "α-quartz SiO₂", "formula": "SiO2", "space_group": "P3_221", "defect": "Al on a site of Si next to Mg on a site of Si", "symbol": "Al_Si–Mg_Si", "level": "(+2/+1)", "series": ["Capture at the levels of Al_Si–Mg_Si in α-quartz SiO₂", "Capture at the (+2/+1) level of Al_Si in α-quartz SiO₂, alone and with a neighbouring defect", "Capture at the (+2/+1) level of Mg_Si in α-quartz SiO₂, alone and with a neighbouring defect"], "method": "Every value is calculated by DFT, and not measured, in our plane-wave PAW DFT code. Each is under its method's name: the screened hybrid HSE06; DD-r²SCAN, which is r²SCAN with a share of 1/ε∞ = 0.417 of unscreened exact exchange; the middle-range hybrid HISS; or plain r²SCAN, whose gap is too narrow. The cell has 144 sites, on r²SCAN's lattice, with one mean-value k-point and smooth cutoffs centred on 510 eV (HSE06 and HISS) and 540 eV (DD-r²SCAN and r²SCAN). Each charge's start came from a search of many sites, shapes and spins in r²SCAN and HSE06, on an earlier build. HSE06 relaxed those starts. To find two states that a downhill path joins, one charge's structure is then given the other charge and relaxed. Each method relaxed both states at those spins, and followed each along the line through the minima, with closed shells kept unpolarised. Lower electronic states were searched for at both minima's structures, and not at the other points. The points take a looser SCF tolerance than the default, which moved a test's energy by under 0.2 meV. Where the carrier leaves its orbital on the defect, the difference of the two curves is extended as a straight line. Levels have Kumagai and Oba's correction (Phys. Rev. B 89, 195205), and count from that method's own band edges. The ions beyond the cell are added, as a second vibration that a point charge displaces, to the relaxation energies, Huang–Rhys factors, light, barriers and cross-sections. Cross-sections follow Alkauskas, Yan and Van de Walle (Phys. Rev. B 90, 075202), on each method's anharmonic curves. All take HSE06's electron–phonon coupling with the bands within 26 meV of the edge, uncorrected for the cell's charge, and a point charge's Sommerfeld factor at HSE06's harmonic mean mass. That analysis is by our own code. There is no spin–orbit coupling, dispersion term, vibrational entropy or narrowing of the gap by vibrations.", "lab_check": {"result": "This kind missed most of the marks that were set before it was compared with measurements. Only its levels passed. The figures are HSE06's, mostly for Si, Ge and GaN, and no gate oxide or silicon nitride was checked.", "levels": "Passed in HSE06 and DD-r²SCAN, and missed in the other two. 55 of 57 were found, and missed by 0.13 eV on average (10% of the gap), and by up to 0.67. DD-r²SCAN's missed by 0.13, HISS's by 0.18 and r²SCAN's by 0.28. Differences within a host missed by 0.14 eV, which is 90% of their mean size, though those over 0.2 eV had the right sign in 93% of pairs. The only three in oxides (Ga₂O₃ and ZnO) were all about 0.4 eV too shallow (34 to 71% of their depth). HSE06's gaps of GaN and AlN are 8% too narrow, and the other hybrids' 5 to 16% too wide. Oxides' gaps may be further off.", "relaxation_energies": "Missed. 20 were too large by 0.17 eV on average (53% of the measured mean), as an offset and not a factor, and the other hybrids' were larger still. In GaN about 0.07 eV of that comes from how the measured ones are defined. Changes within a host were good to 28%, and those over 0.1 eV had the right sign in 96% of pairs. Ten phonon energies were 37% too low, largely as they leave out the ions beyond the cell.", "light": "Missed. All 16 energies were too low, by 0.45 eV on average (17%; DD-r²SCAN's missed by 12% and HISS's by 11%) and by up to 1.3 in ZnO, though changes over 0.2 eV within a host all had the right sign. Ten widths in GaN were within 11% on average, but their order was unreliable.", "cross_sections": "Missed badly. 30 of 44 got a value. The 16 that release under three times their relaxation energy were off by a median factor of 10, and by up to 10⁵. The other 14 were off by a median factor of about 6,000, and by up to 10¹⁰ or more, nearly all too low, as were all 7 at attractive centres.", "barriers": "Missed. The cross-sections' own had a value for only 11, which missed by 0.02 eV on average, or as much as their size. Of the 16 classical barriers on the curves, 8 were under 0.1 eV, and the rest were 0.12 to 2.3 eV. So a high barrier or a small cross-section here doesn't show that the real capture is slow."}, "known_error": "A random sample, of 69 levels of 25 defects, was repeated in HSE06 in a cell about twice as large, at one k-point. In gaps over 2 eV the levels moved by 0.3% of the gap on average, the relaxation energies by 1.5% of their mean and the barriers by 5% of theirs. In narrower gaps those were 1.3%, 7% and 27%, the last mostly in a few cases. Cross-sections typically moved under twofold, but at worst by over 10⁵ (in Ge). By the later, fuller set of those repeats, about one in nine distances between the minima, and one in seven Huang–Rhys factors, moved by 10% or more. Searching 26 crossings in all coordinates changed their barriers by about 20% of their mean, and lowered 5 by over 0.1 eV. In a small cell, VASP's HSE06 repeated 172 sums of the two relaxation energies to 0.3% of their mean in the wider gaps, and to 0.5% in the narrower. In one more it ended in another electronic state, and was 55% higher. A barrier that rests on an extended curve is rough. Searching 61 defects again, with three times the random moves, found a lower state at 7 of their 183 stable charges (4%).", "definitions": "Q is the mass-weighted distance along the straight line from the higher charge's minimum (x = 0) to the lower's (x = 1). A charge's relaxation energy is its energy at the other's structure above its own minimum. Its phonon energy is from the cell's curvature along Q about that minimum, and its Huang–Rhys factor counts the phonons in its relaxation. A barrier on the curves is the least classical energy at which the two states meet, with the carrier at its band's edge. Tunnelling or a crossing off the line can make a real activation energy far lower, and a repulsive centre's field adds to it. Marcus's is (released − λ)²/4λ, for the mean relaxation energy λ, where the two are within twofold. A capture is inverted if it releases more than the final charge's relaxation energy. Light's energies are vertical ones, between the level and that band's edge. They're given where they lie in the gap and both charges keep the carrier on the defect, and don't show that it glows. A width is at half height, for a Gaussian. It takes one vibration along the line for all those in the cell, and so is narrower than they would give wherever soft and stiff ones both take part. A cross-section is for direct capture by many phonons alone, into one final structure, and is the coefficient over √(3kT/m), with the density-of-states mass. It leaves out capture through excited or hydrogen-like states, other vibrations, Auger capture and light, so a real one can be far larger. The carrier is taken to be in its band, though many oxides trap holes by themselves. A host's atom between the sites, with an empty site beside it, has sometimes just swung aside by about 1 Å, with its bonds whole. A small v is a vacancy.", "notes_with_values_in_HSE06_unless_they_name_another_method": ["Some of these results are doubtful; see the notes after them."], "band_gap_eV": {"HSE06": 7.82, "DD-r²SCAN": 10.58, "HISS": 8.97, "r²SCAN": 6.61}, "level_above_valence_band_eV": {"HSE06": 0.23, "DD-r²SCAN": 2.01, "HISS": 0.87, "r²SCAN": -0.55}, "distance_between_the_minima_u½Å": {"HSE06": 2.25, "DD-r²SCAN": 2.25, "HISS": 2.26, "r²SCAN": 2.13}, "longest_move_of_an_atom_Å": {"HSE06": 0.27, "DD-r²SCAN": 0.28, "HISS": 0.28, "r²SCAN": 0.24}, "part_of_each_relaxation_energy_from_ions_beyond_the_cell_eV": 0.33, "states": [{"charge": 2, "net_spin_μB": 3, "structure_in_HSE06": "One Mg lies between the sites, with 6 O at 2.03 to 2.42 Å. One Al lies between the sites, with 4 O at 1.68 to 2.01 Å. A 4-fold site of Si is empty, 4.66 Å from the Mg and 1.25 Å from the Al. A 4-fold site of Si is empty, 1.87 Å from the Mg and 2.20 Å from the Al. The two empty sites are 3.06 Å apart. Those two atoms are 3.54 Å apart. Of the host's other atoms, these have drawn together: O–O from 2.62 to 1.31 Å.", "relaxation_is_a_rough_one_from_an_extended_curve_in": "HSE06 and r²SCAN", "relaxation_energy_eV": {"HSE06": 1.3, "DD-r²SCAN": 1.64, "HISS": 1.58, "r²SCAN": 0.98}, "phonon_energy_meV": {"HSE06": 42, "DD-r²SCAN": 44, "HISS": 44, "r²SCAN": 35}, "Huang_Rhys_factor": {"HSE06": 25.0, "DD-r²SCAN": 32.0, "HISS": 31.0, "r²SCAN": 21.0}}, {"charge": 1, "net_spin_μB": 2, "structure_in_HSE06": "One Mg lies between the sites, with 6 O at 1.88 to 2.47 Å. One Al lies between the sites, with 4 O at 1.68 to 1.99 Å. A 4-fold site of Si is empty, 4.57 Å from the Mg and 1.27 Å from the Al. A 4-fold site of Si is empty, 1.72 Å from the Mg and 2.17 Å from the Al. The two empty sites are 3.06 Å apart. Those two atoms are 3.45 Å apart. Of the host's other atoms, these have drawn together: O–O from 2.62 to 1.31 Å.", "relaxation_energy_eV": {"HSE06": 1.61, "DD-r²SCAN": 1.78, "HISS": 1.75, "r²SCAN": 1.27}, "phonon_energy_meV": {"HSE06": 49, "DD-r²SCAN": 53, "HISS": 52, "r²SCAN": 45}, "Huang_Rhys_factor": {"HSE06": 29.0, "DD-r²SCAN": 30.0, "HISS": 30.0, "r²SCAN": 24.0}}], "electron_capture": {"reaction": "Al_Si–Mg_Si(+2) + e⁻ → Al_Si–Mg_Si(+1)", "centre": "attractive", "energy_released_eV": {"HSE06": 7.59, "DD-r²SCAN": 8.57, "HISS": 8.1, "r²SCAN": 7.16}, "barrier_rests_on_an_extended_curve_in": "HSE06, DD-r²SCAN, HISS and r²SCAN", "barrier_on_the_curves_eV": {"HSE06": "over 2.5", "DD-r²SCAN": "over 2.5", "HISS": "over 2.5", "r²SCAN": "over 2.5"}, "Marcus's_barrier_eV": {"HSE06": "over 2.5", "DD-r²SCAN": "over 2.5", "HISS": "over 2.5", "r²SCAN": "over 2.5"}, "emitted_light_eV": {"HSE06": 5.98, "DD-r²SCAN": 6.79, "HISS": 6.36, "r²SCAN": 5.89}, "its_width_at_0_K_eV": {"HSE06": 0.72, "DD-r²SCAN": 0.77, "HISS": 0.76, "r²SCAN": 0.66}, "absorbed_light_that_frees_the_carrier_eV": {"DD-r²SCAN": 10.21}, "doubts_on_the_cross_section": "In HSE06 the capture releases over three times its relaxation energy, where one vibration gives far too little, and other routes usually take over. An attractive centre often captures much faster through its hydrogen-like states.", "direct_multiphonon_cross_section_at_300_K_cm²": {"HSE06": "under 1e-24", "DD-r²SCAN": "under 1e-24", "HISS": "under 1e-24", "r²SCAN": "under 1e-24"}, "in_HSE06": {"coupling_eV_per_u½Å": 0.0058, "coupling_taken_at": "Al_Si–Mg_Si(+2)", "Sommerfeld_factor_at_300_K": 51.0}}, "hole_capture": {"reaction": "Al_Si–Mg_Si(+1) + h⁺ → Al_Si–Mg_Si(+2)", "centre": "repulsive", "energy_released_eV": {"HSE06": 0.23, "DD-r²SCAN": 2.01, "HISS": 0.87, "r²SCAN": -0.55}, "barrier_rests_on_an_extended_curve_in": "r²SCAN", "barrier_on_the_curves_eV": {"DD-r²SCAN": 0.02, "HISS": 0.09}, "Marcus's_barrier_eV": {"HSE06": 0.26, "DD-r²SCAN": 0.01, "HISS": 0.09, "r²SCAN": 0.63}, "emitted_light_eV": {"DD-r²SCAN": 0.37}, "absorbed_light_that_frees_the_carrier_eV": {"HSE06": 1.84, "DD-r²SCAN": 3.79, "HISS": 2.62, "r²SCAN": 0.72}, "no_cross_section": "No usable electron–phonon coupling was obtained."}, "agreement_between_methods": {"the_level_lies": {"in the gap's lower half": "HSE06, DD-r²SCAN and HISS", "outside the gap": "r²SCAN"}, "the_lower_barrier_on_the_curves_is": {"the hole's": "HSE06, DD-r²SCAN, HISS and r²SCAN"}, "the_electron's_capture_is": {"inverted": "HSE06, DD-r²SCAN, HISS and r²SCAN"}, "the_hole's_capture_is": {"not inverted": "HSE06, HISS and r²SCAN", "inverted": "DD-r²SCAN"}, "range_of_λ_among_the_hybrids_as_percent_of_its_mean": 16}, "atoms_in_HSE06": {"orbital_that_takes_the_carrier": "By Löwdin's projections at x = 0.5 and one k-point, which can make like atoms differ, it has 77% on O7 (mostly p) and 13% on O12 (mostly p), and 1% on the half of the atoms that is furthest from the defect.", "bonds_and_near_distances_that_change_most_Å_from_+2_to_+1": ["O10–Mg1 2.198 → 2.473", "O7–Mg1 2.122 → 1.879", "Si1–O7 1.679 → 1.573", "O9–Mg1 2.180 → 2.283", "O11–Si1 1.592 → 1.632", "O13–Si1 1.589 → 1.627"], "columns": "atom | place at x = 0, in Å from the defect's middle | move to x = 1, in Å | moments at x = 0 and 1, in μB | Bader charges likewise", "nearest_atoms": ["Mg1 | 1.71 0.85 -1.55 | -0.08 -0.25 -0.06 | 0.01 0.00 | 1.79 1.78", "Al1 | -1.02 0.14 0.57 | 0.02 -0.01 -0.01 | 0.01 0.01 | 2.59 2.59", "O1 | 1.80 -0.24 0.60 | -0.01 0.04 0.06 | 0.35 0.34 | -0.61 -0.61", "O2 | 0.70 -0.82 1.00 | -0.01 0.01 0.03 | 0.57 0.57 | -0.30 -0.30", "O3 | -1.93 -2.02 2.06 | 0.01 0.00 0.01 | 0.86 0.86 | -0.87 -0.88", "O4 | -1.21 0.72 2.14 | -0.01 0.03 -0.02 | 0.04 0.03 | -1.64 -1.65", "O5 | -2.48 -0.37 -0.08 | 0.00 -0.03 0.03 | 0.02 0.03 | -1.66 -1.66", "O6 | -0.16 0.98 -0.79 | -0.02 0.06 0.03 | 0.00 0.00 | -1.69 -1.69", "O7 | 1.32 -1.19 -1.94 | -0.11 -0.02 0.12 | 0.80 0.01 | -0.95 -1.65", "O8 | 3.36 0.44 -2.79 | 0.01 -0.03 -0.01 | 0.00 0.00 | -1.69 -1.70", "O9 | 0.58 2.13 -2.91 | -0.01 0.00 -0.02 | 0.00 0.00 | -1.69 -1.69", "O10 | 3.27 2.39 -1.31 | 0.03 0.03 -0.03 | 0.00 0.00 | -1.69 -1.69", "Si1 | 2.01 -2.68 -2.31 | -0.07 0.15 0.03 | 0.03 0.00 | 3.33 3.33", "O11 | 2.80 -3.21 -1.04 | -0.01 0.01 -0.02 | 0.01 0.00 | -1.66 -1.68", "O12 | 2.94 -2.04 -3.46 | 0.07 -0.09 0.00 | 0.13 0.00 | -1.58 -1.67", "O13 | 0.97 -3.73 -2.90 | 0.00 0.04 0.01 | 0.00 0.00 | -1.67 -1.68"]}, "curves_in_HSE06": {"columns": "x | Q in u½Å | the cell's energy in eV above its own minimum, of Al_Si–Mg_Si(+2) | of Al_Si–Mg_Si(+1). Brackets mark a point that the curve leaves out, as one charge's electrons are changing their state there or before it, and a dash one that wasn't obtained.", "points": ["-1.52 | -3.42 | 2.619 | –", "-1.13 | -2.54 | 1.409 | –", "-0.74 | -1.67 | 0.603 | (3.033)", "-0.36 | -0.81 | 0.141 | (2.182)", "0.00 | 0.00 | 0.000 | 1.274", "0.25 | 0.56 | 0.068 | 0.745", "0.50 | 1.13 | 0.268 | 0.343", "0.75 | 1.69 | 0.572 | 0.088", "1.00 | 2.25 | (0.846) | 0.000", "1.32 | 2.96 | (1.170) | 0.153", "1.62 | 3.65 | (1.633) | 0.614", "1.93 | 4.34 | – | 1.415", "2.24 | 5.04 | – | 2.616"]}, "host_crystal": {"primitive_cell_Å": ["4.9192 0.0000 0.0000", "-2.4596 4.2602 0.0000", "0.0000 0.0000 5.4160"], "supercell_matrix": [[-2, 1, 0], [-2, -3, 0], [2, 1, 2]], "nearest_image_Å": 13, "means_over_directions_in_r²SCAN": {"optical_permittivity": 2.4, "static_permittivity": 4.5, "mean_longitudinal_optical_phonon_meV": 124}, "masses_of_one_band_and_valley_in_HSE06": {"electron": {"density_of_states": 0.49, "harmonic_mean": 0.49}, "hole": {"density_of_states": 4.2, "harmonic_mean": 3.0}}}, "notes_on_the_results": {"notes_with_values_in_HSE06_unless_they_name_another_method": ["In Al_Si–Mg_Si(+2), Mg has left its site.", "In Al_Si–Mg_Si(+2), Al has left its site.", "The search for starts, in HSE06 or r²SCAN, met a state well under its own lowest Al_Si–Mg_Si(+2), at this charge or another, in which the host had rearranged further or another defect had formed. That state wasn't taken as a start.", "In the search for starts Al_Si–Mg_Si(+2) had another spin within 0.1 eV, so its spin is undecided.", "This Al_Si–Mg_Si(+1) lies 0.03 eV above the lowest that was found at that charge. The level between the two charges' lowest states is at 0.21 eV from the valence band's edge.", "In Al_Si–Mg_Si(+1), Mg has left its site.", "In Al_Si–Mg_Si(+1), Al has left its site.", "The search for starts, in HSE06 or r²SCAN, met a state well under its own lowest Al_Si–Mg_Si(+1), at this charge or another, in which the host had rearranged further or another defect had formed. That state wasn't taken as a start.", "In r²SCAN the level lies outside the gap, so one of the two charges would give up its carrier to a band.", "A level that involves a strongly relaxed state can depend on the cell. "]}, "run_times": ["HSE06 relaxation and search for lower electronic states in our DFT code, 3 runs (144 atoms): 27 to 32 s each on one H100.", "HSE06 in our DFT code: both charges' relaxations, the points of both curves, and the searches for lower electronic states (144 atoms): 225 s on one H100.", "HSE06 relaxation of the perfect supercell, and band edges in the primitive cell, in our DFT code (144 atoms): 15 s on one H200.", "HSE06 electron–phonon couplings with the band edges in our DFT code (144 atoms): 109 s on one H100.", "DD-r²SCAN in our DFT code: both charges' relaxations, the points of both curves, and the searches for lower electronic states (144 atoms): 346 s on one H100.", "DD-r²SCAN relaxation of the perfect supercell, and band edges in the primitive cell, in our DFT code (144 atoms): 14 s on one H200.", "HISS in our DFT code: both charges' relaxations, the points of both curves, and the searches for lower electronic states (144 atoms): 281 s on one H100.", "HISS relaxation of the perfect supercell, and band edges in the primitive cell, in our DFT code (144 atoms): 24 s on one H200.", "r²SCAN in our DFT code: both charges' relaxations, the points of both curves, and the searches for lower electronic states (144 atoms): 921 s on 32 vCPUs (Intel Xeon 6975P-C).", "r²SCAN relaxation of the perfect supercell, and band edges in the primitive cell, in our DFT code (144 atoms): 10 s on 32 vCPUs (AMD EPYC)."]}